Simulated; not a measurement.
{"formula": "BaLaCuCoO5", "space_group": "P4mm", "property": "Bader charges", "method": {"name": "r²SCAN+U (U = 3 eV on Cu and 2.3 eV on Co), with Bader's analysis of the density", "program": "our DFT code", "known_error": "In our tests on over 100 crystals, our DFT code's and VASP's mean charges of an element differed by 0.01 e in the median, and by about 0.3 e at most, in perchlorates, where our DFT code's match a calculation with all the electrons."}, "notes": ["Sites are numbered by element in the order of the structure's list, and are given only where an element's atoms differ by 0.05 e or more.", "A Bader charge is not an oxidation state: in a salt it's usually smaller, and in an alloy it also counts how the atoms share the space.", "Our own script averages the atoms' charges, and gives any maximum of the density on a bond between two like atoms of a non-metal or metalloid to those atoms.", "The remaining notes are on the crystal's structure and ground state.", "In our tests on ten oxides and oxychlorides of divalent Cu, the gap in r²SCAN with a U missed measured ones by 0.4 eV on average, and was from 1.0 too narrow to 0.4 too wide.", "r²SCAN+U can choose the wrong magnetic order, or give one to a crystal that really has none.", "Where Cu is beyond divalent, the gap and the moments can be false: r²SCAN with a U gave both to LaCuO₃, whose films are paramagnetic metals (Wang et al., arXiv:2504.07369, 2025)."], "structure": {"cell": {"a": 3.948, "c": 7.764}, "sites": [["Ba", "1a", 0, 0, 0], ["La", "1a", 0, 0, 0.4819], ["Cu", "1b", 0.5, 0.5, 0.2537], ["Co", "1b", 0.5, 0.5, 0.7391], ["O", "1b", 0.5, 0.5, 0.9668], ["O", "2c", 0.5, 0, 0.276], ["O", "2c", 0.5, 0, 0.677]], "relaxed_in": "r²SCAN+U (U = 3 eV on Cu and 2.3 eV on Co)", "starting_structure": "a calculated one from the Open Quantum Materials Database"}, "values": {"mean_charges_e": {"Ba": 1.59, "La": 2.13, "Cu": 1.1, "Co": 1.57, "O": -1.28}, "charges_of_unlike_sites_e": {"O1": -1.21, "O2": -1.28, "O3": -1.31}, "mean_basin_volumes_Å3": {"Ba": 22.0, "La": 17.1, "Cu": 10.2, "Co": 9.0, "O": 12.6}}, "ground_state": {"method": "r²SCAN+U", "program": "our DFT code", "energy_above_hull_meV_per_atom": 0, "magnetic_order": "antiferromagnetic"}, "run_times": {"this_property": ["Our DFT code, r²SCAN+U single point with Bader charges (18 atoms, 147 k-points, spin-polarised): 2.0 min on 4 vCPUs (AMD EPYC)."]}}